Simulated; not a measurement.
{"formula": "Sn3TeSe3", "space_group": "P2_1/m", "property": "orbital make-up of the electronic states", "method": {"name": "r²SCAN+rVV10, with Löwdin's projections of the states", "program": "our DFT code", "known_error": "In our tests on 61 crystals, our DFT code and VASP agreed within 0.05 eV on a centre and 1 point on a share nine times in ten, but another choice of orbitals often changes a share by 10 to 60% of itself, and typically moves a centre by 0.1 eV, or by 0.3 for an early metal's d and 0.7 for a metal's p."}, "notes": ["Our DFT code projects the states on free atoms' orbitals, made orthogonal by Löwdin's method, and our own script averages over energy, so counts and shares are approximate.", "A shell's centre is the mean energy of the middle 80% of its filled states, over all its element's atoms, and its marks are the means around their 10% and 90% points. Its count includes its share of the bonds, so a formally empty shell has one too.", "Energies are from the Fermi level, and states are counted down to −17 eV. A shell may have gaps between its marks, so its centre is a mean and needn't be a level. Weight in a distant band can pull a mark far out, and the centre too.", "Densities of states are of both spins, and are converged to about 5%, except beside narrow peaks and in dips. Those at the Fermi level are averaged over about 0.1 eV, so beside a steep edge they take in its tail.", "The rest of the states lies in shells that aren't named, such as most elements' outer s, or in no orbital, as between the atoms.", "These states are calculated without spin–orbit coupling, which would split Se 4p, Sn 5p and Te 5p."], "values": {"filled_shells": {"Sn 5s": {"electrons_per_atom": 1.7, "centre_eV": -6.53, "lower_mark_eV": -10.5, "upper_mark_eV": -1.0}, "Sn 5p": {"electrons_per_atom": 2.0, "centre_eV": null, "lower_mark_eV": null, "upper_mark_eV": -1.4}, "Te 5s": {"electrons_per_atom": 1.8, "centre_eV": -11.44, "lower_mark_eV": -12.2, "upper_mark_eV": -6.9}, "Te 5p": {"electrons_per_atom": 4.3, "centre_eV": -3.01, "lower_mark_eV": -6.7, "upper_mark_eV": -1.0}, "Se 4p": {"electrons_per_atom": 4.5, "centre_eV": -2.92, "lower_mark_eV": -6.3, "upper_mark_eV": -1.2}}, "states_at_the_fermi_level_per_eV_per_atom": 0.31, "mean_states_per_eV_per_atom_in_ranges_from_the_fermi_level": {"−1.5 to 0 eV": 0.41, "−0.3 to 0 eV": 0.38, "0 to 0.3 eV": 0.31, "0 to 1.5 eV": 0.22}, "shares_at_the_fermi_level_percent": {"Se 4p": 40, "Sn 5s": 26, "Sn 5p": 15, "Te 5p": 14, "the rest": 4}, "states_at_the_fermi_level_per_eV_per_atom_of_its_element": {"Sn 5s": 0.19, "Sn 5p": 0.11, "Te 5s": 0.009, "Te 5p": 0.29, "Se 4p": 0.29}}, "structure": {"cell": {"a": 8.839, "b": 4.035, "c": 11.575, "beta": 91.52}, "sites": [["Sn", "2e", 0.1183, 0.25, 0.1473], ["Sn", "2e", 0.6355, 0.25, 0.6166], ["Sn", "2e", 0.6616, 0.25, 0.1449], ["Te", "2e", 0.6238, 0.25, 0.8744], ["Se", "2e", 0.1241, 0.25, 0.8574], ["Se", "2e", 0.1546, 0.25, 0.3861], ["Se", "2e", 0.5966, 0.25, 0.3827]], "relaxed_in": "r²SCAN+rVV10", "starting_structure": "a calculated one from the Alexandria database"}, "ground_state": {"method": "r²SCAN+rVV10", "program": "our DFT code", "energy_above_hull_meV_per_atom": 78, "magnetic_order": "none"}, "notes_on_the_results": {"notes": ["Part of Sn 5p lies far down, among the s bands, which pull its lower mark down to −13.0 eV, and can pull its centre too, which comes out at −4.66 eV, so neither is given as a value.", "Within 1.5 eV of the Fermi level the density of states, per eV and atom and averaged over about 0.1 eV, is highest (1.07) at the lower end of that range. Within 1.5 eV of the Fermi level it is lowest (0.051) at +1.00 eV."]}, "run_times": {"this_property": ["Our DFT code, r²SCAN+rVV10 single point with density of states (14 atoms, 108 k-points, 768-point k-mesh for the density of states): 1.8 min on 16 vCPUs (AMD EPYC)."]}}